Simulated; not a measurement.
{"series": "A film of polar (Pca2₁) ZrO₂, at the polar bulk's lattice, between Au(111) electrodes", "what_changes": "the film's orientation", "about": "These values are gathered from the members' own records, and the series may have further members that aren't given here. A pair of members is compared in the methods that have both. The methods disagree on it if two put it in opposite orders, each by more than any stated margin, and it's otherwise too close to tell if one is within that margin. Signs are counted likewise. A percentage is null where the mean size is within the margin. Agreement between methods doesn't show that they're right.", "quantities": [{"quantity": "the electron barrier at the top electrode, with the polarisation pointing towards it, with HSE06's band edges, in eV", "methods_and_checks": ["Each is a shorted, periodic stack at 0 K, relaxed in r²SCAN+rVV10 in VASP from one domain, with interfaces that the learned potential PET-MAD proposed. The other methods are single points on that structure. The electrodes are strained onto the film, by amounts and in cells that can differ between members. An alloy is one ordered arrangement. A stack with an electrode of pure Fe, Co or Ni has collinear spin, and any other has no spin, even if it's magnetic. A barrier is the distance from the Fermi level to the film's band edge, extrapolated to its outermost cations along the straight line of the electrostatic potential at its middle's atoms, whose slope is the field. In a polar (001) fluorite that line is fitted with a tail from each face, which falls to 31% a plane, so its field is the one that the middle would have without the faces' distortions. The values with HSE06's edges are r²SCAN+rVV10's, moved by HSE06's shift of the edge in the film's bulk, so for one bulk their changes are r²SCAN+rVV10's own. These ideal interfaces miss our marks against measured ones, which are rough, oxidised and full of defects. Our 52 barriers with HSE06's edges are a mean of 0.6 eV (28%) off, counting three that we couldn't calculate as wholly wrong, and their changes between electrodes 0.47 eV (94%), with 71% of signs right. In GaN the Fermi level always came out too near the valence band, by up to 1.2 eV. In our own tests, HSE06 in the whole stack differed from its edges alone by a mean of 0.15 eV, and by up to 0.7 (25%). An electrode twice as thick moved two stacks' barriers by up to 0.07 eV (3%), and Quantum ESPRESSO matched VASP's PBEsol barriers to a mean of 0.01 eV (under 1%). Faces of nearly the same energy can have very different barriers, and the search can miss a lower one. Between HfO₂, Hf₀.₅Zr₀.₅O₂ and ZrO₂ on one electrode, beyond the usual shift between those films, 30% of the barriers differed by over 0.25 eV (14% of their mean), and the worst by 2.5 eV, which can reverse the change on switching. So such a difference may come from the face that was found, and not from the film or electrode."], "members": [{"member": "(001), 8 cation planes thick", "note": "Its cell has 80 Å², with an electrode strained by up to 5%. The film is reconstructed at both faces, which can move a barrier by several tenths of an eV. It has doubts on a distorted electrode.", "HSE06's edges on r²SCAN+rVV10's line-up": 3.26}, {"member": "(111), 6 cation planes thick", "note": "Its cell has 46 Å², with an electrode strained by up to 7%. It has doubts on a distorted electrode.", "HSE06's edges on r²SCAN+rVV10's line-up": 2.26}]}, {"quantity": "the electron barrier at the top electrode, with the polarisation pointing towards it, in eV", "methods_and_checks": ["Each is a shorted, periodic stack at 0 K, relaxed in r²SCAN+rVV10 in VASP from one domain, with interfaces that the learned potential PET-MAD proposed. The other methods are single points on that structure. The electrodes are strained onto the film, by amounts and in cells that can differ between members. An alloy is one ordered arrangement. A stack with an electrode of pure Fe, Co or Ni has collinear spin, and any other has no spin, even if it's magnetic. A barrier is the distance from the Fermi level to the film's band edge, extrapolated to its outermost cations along the straight line of the electrostatic potential at its middle's atoms, whose slope is the field. In a polar (001) fluorite that line is fitted with a tail from each face, which falls to 31% a plane, so its field is the one that the middle would have without the faces' distortions. These ideal interfaces miss our marks against measured ones, which are rough, oxidised and full of defects. Our 52 barriers with HSE06's edges are a mean of 0.6 eV (28%) off, counting three that we couldn't calculate as wholly wrong, and their changes between electrodes 0.47 eV (94%), with 71% of signs right. In GaN the Fermi level always came out too near the valence band, by up to 1.2 eV. In our own tests, HSE06 in the whole stack differed from its edges alone by a mean of 0.15 eV, and by up to 0.7 (25%). An electrode twice as thick moved two stacks' barriers by up to 0.07 eV (3%), and Quantum ESPRESSO matched VASP's PBEsol barriers to a mean of 0.01 eV (under 1%). Faces of nearly the same energy can have very different barriers, and the search can miss a lower one. Between HfO₂, Hf₀.₅Zr₀.₅O₂ and ZrO₂ on one electrode, beyond the usual shift between those films, 30% of the barriers differed by over 0.25 eV (14% of their mean), and the worst by 2.5 eV, which can reverse the change on switching. So such a difference may come from the face that was found, and not from the film or electrode."], "members": [{"member": "(001), 8 cation planes thick", "note": "Its cell has 80 Å², with an electrode strained by up to 5%. The film is reconstructed at both faces, which can move a barrier by several tenths of an eV. It has doubts on a distorted electrode.", "r²SCAN+rVV10": 2.85, "PBEsol": 2.54, "LDA": 2.49, "RPBE": 2.57, "TASK": 3.26}, {"member": "(111), 6 cation planes thick", "note": "Its cell has 46 Å², with an electrode strained by up to 7%. It has doubts on a distorted electrode.", "r²SCAN+rVV10": 1.86, "PBEsol": 1.62, "LDA": 1.57, "RPBE": 1.64, "TASK": 2.21}], "agreement": {"margin": 0.05, "all methods": {"on_each_member's_sign": {"agree": 2, "disagree": 0}, "on_each_pair's_order": {"agree": 1, "disagree": 0}}, "PBEsol against r²SCAN+rVV10": {"on_each_member's_sign": {"agree": 2, "disagree": 0}, "on_each_pair's_order": {"agree": 1, "disagree": 0}, "mean_difference": -0.275, "mean_absolute_difference_as_percent_of_the_mean_size": 11.7, "mean_absolute_difference_in_changes_between_members_as_percent_of_their_mean_size": 7.1}, "LDA against r²SCAN+rVV10": {"on_each_member's_sign": {"agree": 2, "disagree": 0}, "on_each_pair's_order": {"agree": 1, "disagree": 0}, "mean_difference": -0.325, "mean_absolute_difference_as_percent_of_the_mean_size": 13.8, "mean_absolute_difference_in_changes_between_members_as_percent_of_their_mean_size": 7.1}, "RPBE against r²SCAN+rVV10": {"on_each_member's_sign": {"agree": 2, "disagree": 0}, "on_each_pair's_order": {"agree": 1, "disagree": 0}, "mean_difference": -0.25, "mean_absolute_difference_as_percent_of_the_mean_size": 10.6, "mean_absolute_difference_in_changes_between_members_as_percent_of_their_mean_size": 6.1}, "TASK against r²SCAN+rVV10": {"on_each_member's_sign": {"agree": 2, "disagree": 0}, "on_each_pair's_order": {"agree": 1, "disagree": 0}, "mean_difference": 0.38, "mean_absolute_difference_as_percent_of_the_mean_size": 16.1, "mean_absolute_difference_in_changes_between_members_as_percent_of_their_mean_size": 6.1}}}, {"quantity": "the electron barrier at the top electrode, with the polarisation pointing away from it, with HSE06's band edges, in eV", "methods_and_checks": ["Each is a shorted, periodic stack at 0 K, relaxed in r²SCAN+rVV10 in VASP from one domain, with interfaces that the learned potential PET-MAD proposed. The other methods are single points on that structure. The electrodes are strained onto the film, by amounts and in cells that can differ between members. An alloy is one ordered arrangement. A stack with an electrode of pure Fe, Co or Ni has collinear spin, and any other has no spin, even if it's magnetic. A barrier is the distance from the Fermi level to the film's band edge, extrapolated to its outermost cations along the straight line of the electrostatic potential at its middle's atoms, whose slope is the field. In a polar (001) fluorite that line is fitted with a tail from each face, which falls to 31% a plane, so its field is the one that the middle would have without the faces' distortions. The values with HSE06's edges are r²SCAN+rVV10's, moved by HSE06's shift of the edge in the film's bulk, so for one bulk their changes are r²SCAN+rVV10's own. These ideal interfaces miss our marks against measured ones, which are rough, oxidised and full of defects. Our 52 barriers with HSE06's edges are a mean of 0.6 eV (28%) off, counting three that we couldn't calculate as wholly wrong, and their changes between electrodes 0.47 eV (94%), with 71% of signs right. In GaN the Fermi level always came out too near the valence band, by up to 1.2 eV. In our own tests, HSE06 in the whole stack differed from its edges alone by a mean of 0.15 eV, and by up to 0.7 (25%). An electrode twice as thick moved two stacks' barriers by up to 0.07 eV (3%), and Quantum ESPRESSO matched VASP's PBEsol barriers to a mean of 0.01 eV (under 1%). Faces of nearly the same energy can have very different barriers, and the search can miss a lower one. Between HfO₂, Hf₀.₅Zr₀.₅O₂ and ZrO₂ on one electrode, beyond the usual shift between those films, 30% of the barriers differed by over 0.25 eV (14% of their mean), and the worst by 2.5 eV, which can reverse the change on switching. So such a difference may come from the face that was found, and not from the film or electrode."], "members": [{"member": "(001), 8 cation planes thick", "note": "Its cell has 80 Å², with an electrode strained by up to 5%. The film is reconstructed at both faces, which can move a barrier by several tenths of an eV. It has doubts on a distorted electrode.", "HSE06's edges on r²SCAN+rVV10's line-up": 3.06}, {"member": "(111), 6 cation planes thick", "note": "Its cell has 46 Å², with an electrode strained by up to 7%. It has doubts on a distorted electrode.", "HSE06's edges on r²SCAN+rVV10's line-up": 2.58}]}, {"quantity": "the electron barrier at the top electrode, with the polarisation pointing away from it, in eV", "methods_and_checks": ["Each is a shorted, periodic stack at 0 K, relaxed in r²SCAN+rVV10 in VASP from one domain, with interfaces that the learned potential PET-MAD proposed. The other methods are single points on that structure. The electrodes are strained onto the film, by amounts and in cells that can differ between members. An alloy is one ordered arrangement. A stack with an electrode of pure Fe, Co or Ni has collinear spin, and any other has no spin, even if it's magnetic. A barrier is the distance from the Fermi level to the film's band edge, extrapolated to its outermost cations along the straight line of the electrostatic potential at its middle's atoms, whose slope is the field. In a polar (001) fluorite that line is fitted with a tail from each face, which falls to 31% a plane, so its field is the one that the middle would have without the faces' distortions. These ideal interfaces miss our marks against measured ones, which are rough, oxidised and full of defects. Our 52 barriers with HSE06's edges are a mean of 0.6 eV (28%) off, counting three that we couldn't calculate as wholly wrong, and their changes between electrodes 0.47 eV (94%), with 71% of signs right. In GaN the Fermi level always came out too near the valence band, by up to 1.2 eV. In our own tests, HSE06 in the whole stack differed from its edges alone by a mean of 0.15 eV, and by up to 0.7 (25%). An electrode twice as thick moved two stacks' barriers by up to 0.07 eV (3%), and Quantum ESPRESSO matched VASP's PBEsol barriers to a mean of 0.01 eV (under 1%). Faces of nearly the same energy can have very different barriers, and the search can miss a lower one. Between HfO₂, Hf₀.₅Zr₀.₅O₂ and ZrO₂ on one electrode, beyond the usual shift between those films, 30% of the barriers differed by over 0.25 eV (14% of their mean), and the worst by 2.5 eV, which can reverse the change on switching. So such a difference may come from the face that was found, and not from the film or electrode."], "members": [{"member": "(001), 8 cation planes thick", "note": "Its cell has 80 Å², with an electrode strained by up to 5%. The film is reconstructed at both faces, which can move a barrier by several tenths of an eV. It has doubts on a distorted electrode.", "r²SCAN+rVV10": 2.65, "PBEsol": 2.37, "LDA": 2.33, "RPBE": 2.4, "TASK": 3.07}, {"member": "(111), 6 cation planes thick", "note": "Its cell has 46 Å², with an electrode strained by up to 7%. It has doubts on a distorted electrode.", "r²SCAN+rVV10": 2.17, "PBEsol": 1.9, "LDA": 1.85, "RPBE": 1.92, "TASK": 2.61}], "agreement": {"margin": 0.05, "all methods": {"on_each_member's_sign": {"agree": 2, "disagree": 0}, "on_each_pair's_order": {"agree": 1, "disagree": 0}}, "PBEsol against r²SCAN+rVV10": {"on_each_member's_sign": {"agree": 2, "disagree": 0}, "on_each_pair's_order": {"agree": 1, "disagree": 0}, "mean_difference": -0.275, "mean_absolute_difference_as_percent_of_the_mean_size": 11.4, "mean_absolute_difference_in_changes_between_members_as_percent_of_their_mean_size": 2.1}, "LDA against r²SCAN+rVV10": {"on_each_member's_sign": {"agree": 2, "disagree": 0}, "on_each_pair's_order": {"agree": 1, "disagree": 0}, "mean_difference": -0.32, "mean_absolute_difference_as_percent_of_the_mean_size": 13.3, "mean_absolute_difference_in_changes_between_members_as_percent_of_their_mean_size": 0.0}, "RPBE against r²SCAN+rVV10": {"on_each_member's_sign": {"agree": 2, "disagree": 0}, "on_each_pair's_order": {"agree": 1, "disagree": 0}, "mean_difference": -0.25, "mean_absolute_difference_as_percent_of_the_mean_size": 10.4, "mean_absolute_difference_in_changes_between_members_as_percent_of_their_mean_size": 0.0}, "TASK against r²SCAN+rVV10": {"on_each_member's_sign": {"agree": 2, "disagree": 0}, "on_each_pair's_order": {"agree": 1, "disagree": 0}, "mean_difference": 0.43, "mean_absolute_difference_as_percent_of_the_mean_size": 17.8, "mean_absolute_difference_in_changes_between_members_as_percent_of_their_mean_size": 4.2}}}, {"quantity": "the upward polarisation in the film's middle, as a share of the bulk's at the same strain, after relaxing from the upward state", "methods_and_checks": ["Each is a shorted, periodic stack at 0 K, relaxed in r²SCAN+rVV10 in VASP from one domain, with interfaces that the learned potential PET-MAD proposed. The other methods are single points on that structure. The electrodes are strained onto the film, by amounts and in cells that can differ between members. An alloy is one ordered arrangement. A stack with an electrode of pure Fe, Co or Ni has collinear spin, and any other has no spin, even if it's magnetic. The barriers' changes on switching also miss our mark. Eight are a mean of 0.7 eV (130%) from measured ones, which is worse than guessing no change. SrRuO₃'s screening length on BaTiO₃ is 2.1 and 3.4 times two measured ones. An electrode twice as thick moved two stacks' changes by 0.05 eV (14 and 10%). Faces of nearly the same energy can have very different barriers, and the search can miss a lower one. Between HfO₂, Hf₀.₅Zr₀.₅O₂ and ZrO₂ on one electrode, beyond the usual shift between those films, 30% of the barriers differed by over 0.25 eV (14% of their mean), and the worst by 2.5 eV, which can reverse the change on switching. So such a difference may come from the face that was found, and not from the film or electrode."], "members": [{"member": "(001), 8 cation planes thick", "note": "Its cell has 80 Å², with an electrode strained by up to 5%. The film is reconstructed at both faces, which can move a barrier by several tenths of an eV. It has doubts on a distorted electrode.", "r²SCAN+rVV10": 1.04}, {"member": "(111), 6 cation planes thick", "note": "Its cell has 46 Å², with an electrode strained by up to 7%. It has doubts on a distorted electrode.", "r²SCAN+rVV10": 0.89}]}, {"quantity": "the top electrode's electron barrier with the polarisation pointing away from it, less that with it pointing towards it, in eV", "methods_and_checks": ["Each is a shorted, periodic stack at 0 K, relaxed in r²SCAN+rVV10 in VASP from one domain, with interfaces that the learned potential PET-MAD proposed. The other methods are single points on that structure. The electrodes are strained onto the film, by amounts and in cells that can differ between members. An alloy is one ordered arrangement. A stack with an electrode of pure Fe, Co or Ni has collinear spin, and any other has no spin, even if it's magnetic. A barrier is the distance from the Fermi level to the film's band edge, extrapolated to its outermost cations along the straight line of the electrostatic potential at its middle's atoms, whose slope is the field. In a polar (001) fluorite that line is fitted with a tail from each face, which falls to 31% a plane, so its field is the one that the middle would have without the faces' distortions. A cubic electrode on a perovskite starts from one registry in both polarities, and otherwise each polarity has its own lowest interfaces. A change in their bonding can outweigh the imperfect screening, and reverse the sign. The barriers' changes on switching also miss our mark. Eight are a mean of 0.7 eV (130%) from measured ones, which is worse than guessing no change. SrRuO₃'s screening length on BaTiO₃ is 2.1 and 3.4 times two measured ones. An electrode twice as thick moved two stacks' changes by 0.05 eV (14 and 10%). Faces of nearly the same energy can have very different barriers, and the search can miss a lower one. Between HfO₂, Hf₀.₅Zr₀.₅O₂ and ZrO₂ on one electrode, beyond the usual shift between those films, 30% of the barriers differed by over 0.25 eV (14% of their mean), and the worst by 2.5 eV, which can reverse the change on switching. So such a difference may come from the face that was found, and not from the film or electrode."], "members": [{"member": "(001), 8 cation planes thick", "note": "Its cell has 80 Å², with an electrode strained by up to 5%. The film is reconstructed at both faces, which can move a barrier by several tenths of an eV. It has doubts on a distorted electrode.", "r²SCAN+rVV10": -0.2, "PBEsol": -0.17, "LDA": -0.16, "RPBE": -0.16, "TASK": -0.18}, {"member": "(111), 6 cation planes thick", "note": "Its cell has 46 Å², with an electrode strained by up to 7%. It has doubts on a distorted electrode.", "r²SCAN+rVV10": 0.31, "PBEsol": 0.28, "LDA": 0.28, "RPBE": 0.29, "TASK": 0.4}], "agreement": {"margin": 0.05, "all methods": {"on_each_member's_sign": {"agree": 2, "disagree": 0}, "on_each_pair's_order": {"agree": 1, "disagree": 0}}, "PBEsol against r²SCAN+rVV10": {"on_each_member's_sign": {"agree": 2, "disagree": 0}, "on_each_pair's_order": {"agree": 1, "disagree": 0}, "mean_difference": 0.0, "mean_absolute_difference_as_percent_of_the_mean_size": 11.8, "mean_absolute_difference_in_changes_between_members_as_percent_of_their_mean_size": 11.8}, "LDA against r²SCAN+rVV10": {"on_each_member's_sign": {"agree": 2, "disagree": 0}, "on_each_pair's_order": {"agree": 1, "disagree": 0}, "mean_difference": 0.005, "mean_absolute_difference_as_percent_of_the_mean_size": 13.7, "mean_absolute_difference_in_changes_between_members_as_percent_of_their_mean_size": 13.7}, "RPBE against r²SCAN+rVV10": {"on_each_member's_sign": {"agree": 2, "disagree": 0}, "on_each_pair's_order": {"agree": 1, "disagree": 0}, "mean_difference": 0.01, "mean_absolute_difference_as_percent_of_the_mean_size": 11.8, "mean_absolute_difference_in_changes_between_members_as_percent_of_their_mean_size": 11.8}, "TASK against r²SCAN+rVV10": {"on_each_member's_sign": {"agree": 2, "disagree": 0}, "on_each_pair's_order": {"agree": 1, "disagree": 0}, "mean_difference": 0.055, "mean_absolute_difference_as_percent_of_the_mean_size": 21.6, "mean_absolute_difference_in_changes_between_members_as_percent_of_their_mean_size": 13.7}}}, {"quantity": "the top electrode's effective screening length, in Å", "methods_and_checks": ["Each is a shorted, periodic stack at 0 K, relaxed in r²SCAN+rVV10 in VASP from one domain, with interfaces that the learned potential PET-MAD proposed. The other methods are single points on that structure. The electrodes are strained onto the film, by amounts and in cells that can differ between members. An alloy is one ordered arrangement. A stack with an electrode of pure Fe, Co or Ni has collinear spin, and any other has no spin, even if it's magnetic. A barrier is the distance from the Fermi level to the film's band edge, extrapolated to its outermost cations along the straight line of the electrostatic potential at its middle's atoms, whose slope is the field. In a polar (001) fluorite that line is fitted with a tail from each face, which falls to 31% a plane, so its field is the one that the middle would have without the faces' distortions. The effective screening length is ε₀ times the barrier's change on switching, over the displacement field's. A cubic electrode on a perovskite starts from one registry in both polarities, and otherwise each polarity has its own lowest interfaces. A change in their bonding can outweigh the imperfect screening, and reverse the sign. The barriers' changes on switching also miss our mark. Eight are a mean of 0.7 eV (130%) from measured ones, which is worse than guessing no change. SrRuO₃'s screening length on BaTiO₃ is 2.1 and 3.4 times two measured ones. An electrode twice as thick moved two stacks' changes by 0.05 eV (14 and 10%). Faces of nearly the same energy can have very different barriers, and the search can miss a lower one. Between HfO₂, Hf₀.₅Zr₀.₅O₂ and ZrO₂ on one electrode, beyond the usual shift between those films, 30% of the barriers differed by over 0.25 eV (14% of their mean), and the worst by 2.5 eV, which can reverse the change on switching. So such a difference may come from the face that was found, and not from the film or electrode."], "members": [{"member": "(001), 8 cation planes thick", "note": "Its cell has 80 Å², with an electrode strained by up to 5%. The film is reconstructed at both faces, which can move a barrier by several tenths of an eV. It has doubts on a distorted electrode.", "r²SCAN+rVV10": -0.015}, {"member": "(111), 6 cation planes thick", "note": "Its cell has 46 Å², with an electrode strained by up to 7%. It has doubts on a distorted electrode.", "r²SCAN+rVV10": 0.051}]}, {"quantity": "the field along the polarisation, in MV/cm", "methods_and_checks": ["Each is a shorted, periodic stack at 0 K, relaxed in r²SCAN+rVV10 in VASP from one domain, with interfaces that the learned potential PET-MAD proposed. The other methods are single points on that structure. The electrodes are strained onto the film, by amounts and in cells that can differ between members. An alloy is one ordered arrangement. A stack with an electrode of pure Fe, Co or Ni has collinear spin, and any other has no spin, even if it's magnetic. A barrier is the distance from the Fermi level to the film's band edge, extrapolated to its outermost cations along the straight line of the electrostatic potential at its middle's atoms, whose slope is the field. In a polar (001) fluorite that line is fitted with a tail from each face, which falls to 31% a plane, so its field is the one that the middle would have without the faces' distortions. A cubic electrode on a perovskite starts from one registry in both polarities, and otherwise each polarity has its own lowest interfaces. A change in their bonding can outweigh the imperfect screening, and reverse the sign. The barriers' changes on switching also miss our mark. Eight are a mean of 0.7 eV (130%) from measured ones, which is worse than guessing no change. SrRuO₃'s screening length on BaTiO₃ is 2.1 and 3.4 times two measured ones. An electrode twice as thick moved two stacks' changes by 0.05 eV (14 and 10%). Faces of nearly the same energy can have very different barriers, and the search can miss a lower one. Between HfO₂, Hf₀.₅Zr₀.₅O₂ and ZrO₂ on one electrode, beyond the usual shift between those films, 30% of the barriers differed by over 0.25 eV (14% of their mean), and the worst by 2.5 eV, which can reverse the change on switching. So such a difference may come from the face that was found, and not from the film or electrode."], "members": [{"member": "(001), 8 cation planes thick", "note": "Its cell has 80 Å², with an electrode strained by up to 5%. The film is reconstructed at both faces, which can move a barrier by several tenths of an eV. It has doubts on a distorted electrode.", "r²SCAN+rVV10": 1.11, "PBEsol": 0.95, "LDA": 0.91, "RPBE": 0.91, "TASK": 1.04}, {"member": "(111), 6 cation planes thick", "note": "Its cell has 46 Å², with an electrode strained by up to 7%. It has doubts on a distorted electrode.", "r²SCAN+rVV10": -2.1, "PBEsol": -1.89, "LDA": -1.88, "RPBE": -1.94, "TASK": -2.68}], "agreement": {"margin": 0.3, "all methods": {"on_each_member's_sign": {"agree": 2, "disagree": 0}, "on_each_pair's_order": {"agree": 1, "disagree": 0}}, "PBEsol against r²SCAN+rVV10": {"on_each_member's_sign": {"agree": 2, "disagree": 0}, "on_each_pair's_order": {"agree": 1, "disagree": 0}, "mean_difference": 0.025, "mean_absolute_difference_as_percent_of_the_mean_size": 11.5, "mean_absolute_difference_in_changes_between_members_as_percent_of_their_mean_size": 11.5}, "LDA against r²SCAN+rVV10": {"on_each_member's_sign": {"agree": 2, "disagree": 0}, "on_each_pair's_order": {"agree": 1, "disagree": 0}, "mean_difference": 0.01, "mean_absolute_difference_as_percent_of_the_mean_size": 13.1, "mean_absolute_difference_in_changes_between_members_as_percent_of_their_mean_size": 13.1}, "RPBE against r²SCAN+rVV10": {"on_each_member's_sign": {"agree": 2, "disagree": 0}, "on_each_pair's_order": {"agree": 1, "disagree": 0}, "mean_difference": -0.02, "mean_absolute_difference_as_percent_of_the_mean_size": 11.2, "mean_absolute_difference_in_changes_between_members_as_percent_of_their_mean_size": 11.2}, "TASK against r²SCAN+rVV10": {"on_each_member's_sign": {"agree": 2, "disagree": 0}, "on_each_pair's_order": {"agree": 1, "disagree": 0}, "mean_difference": -0.325, "mean_absolute_difference_as_percent_of_the_mean_size": 20.2, "mean_absolute_difference_in_changes_between_members_as_percent_of_their_mean_size": 15.9}}}]}